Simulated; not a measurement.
{"formula": "CsCrSnSe4", "space_group": "Pm", "property": "relaxed structure and formation energy", "method": {"name": "r²SCAN+rVV10", "program": "dft"}, "notes": ["A learned potential took the relaxation's first steps, and DFT finished it. No distortion of lower symmetry was looked for, except any that an order of spins or orbitals brings, so the crystal may be unstable against one.", "The values with spin–orbit coupling rest on a further run, with no atom moved and the spins started along c. All the others leave it out.", "The hull is built from a list of measured and predicted phases of these elements, in the same method. Most of those were relaxed by a learned potential and then loosely by DFT, which in a few left the potential's cell as it was.", "In our tests the cohesive energies of 22 transition metals missed by 0.4 eV per atom on average, and a compound carries its elements' errors in proportion.", "A label such as Se1 counts that element's sites, in the structure's order.", "Our list of phases has no other structure of this formula, so none was compared.", "Its gap is called direct or indirect in the zone of the magnetic cell, which is twice as large as the crystal's primitive cell and folds its bands.", "Without a U, the gap in r²SCAN+rVV10 of a compound with moments on an open d shell can be several times too narrow.", "r²SCAN+rVV10 can choose the wrong magnetic order, or give one to a crystal that really has none."], "values": {"formation_energy_eV_per_atom": -0.887, "energy_above_hull_meV_per_atom": 0, "cohesive_energy_eV_per_atom": 3.57, "band_gap_eV": 0.79, "gap_is_direct": false, "least_direct_gap_eV": 1.16, "density_g_per_cm3": 4.84, "volume_Å3_per_atom": 30.35, "magnetic_order": "antiferromagnetic", "kind_of_order_is_decided_in_this_method": true, "net_moment_μB_per_formula_unit": 0.0, "formation_energy_with_spin_orbit_eV_per_atom": -0.884, "band_gap_with_spin_orbit_eV": 0.7, "dimensions_of_bonding": 3, "is_polar": true, "nearest_neighbours_Å": {"Cr–Se": 2.55, "Sn–Se": 2.66, "Cs–Se": 3.55}, "neighbours": {"Cs": "6 Se at 3.55 to 3.66 Å", "Cr": "6 Se at 2.55 to 2.58 Å [CrSe₆ octahedron, angles 83 to 97°]", "Sn": "6 Se at 2.66 to 2.72 Å [SnSe₆ octahedron, angles 85 to 95°]", "Se1 and Se2": "1 Cr at 2.55 to 2.56 Å, 2 Sn at 2.71 to 2.72 Å and 1 Cs at 3.64 to 3.66 Å", "Se3 and Se4": "2 Cr at 2.57 to 2.58 Å, 1 Sn at 2.66 to 2.67 Å and 2 Cs at 3.55 to 3.56 Å"}, "shortest_distances_of_other_pairs_Å": {"Cr–Sn": 3.76, "Cs–Cs": 3.85, "Cr–Cr": 3.85, "Sn–Sn": 3.85}, "lowest_mixture_of_other_formulas": [{"formula": "Cs2Sn2Se5", "space_group": "C2/c", "share_of_atoms": 0.514, "formation_energy_eV_per_atom": -0.895, "structure_is_by_analogy": true}, {"formula": "CsCr5Se8", "space_group": "C2/m", "share_of_atoms": 0.4, "formation_energy_eV_per_atom": -0.973, "structure_is_from": "the Materials Project"}, {"formula": "SnSe2", "space_group": "P-3m1", "share_of_atoms": 0.086, "formation_energy_eV_per_atom": -0.443, "structure_is_from": "the Materials Project"}], "energy_above_that_mixture_meV_per_atom": 0}, "structure": {"cell": {"a": 6.485, "b": 3.845, "c": 8.824, "beta": 105.09}, "sites": [["Cs", "1a", 0, 0, 0], ["Cr", "1a", 0.1329, 0, 0.5044], ["Sn", "1b", 0.6348, 0.5, 0.5051], ["Se", "1a", 0.5135, 0, 0.6816], ["Se", "1a", 0.7506, 0, 0.3272], ["Se", "1b", 0.0431, 0.5, 0.6699], ["Se", "1b", 0.2276, 0.5, 0.3403]], "relaxed_in": "r²SCAN+rVV10", "before_relaxation": {"source": "a calculated one, made by putting other elements into a structure from the Materials Project or the Crystallography Open Database and relaxing it with the learned potential PET-OMat", "space_group": "Pm", "cell": {"a": 6.585, "b": 3.901, "c": 8.937, "beta": 104.9}, "sites": [["Cs", "1a", 0, 0, 0], ["Cr", "1a", 0.141, 0, 0.506], ["Sn", "1b", 0.6421, 0.5, 0.5058], ["Se", "1a", 0.5165, 0, 0.68], ["Se", "1a", 0.7662, 0, 0.3316], ["Se", "1b", 0.0519, 0.5, 0.6692], ["Se", "1b", 0.233, 0.5, 0.3436]]}}, "notes_on_the_results": {"notes": ["Through its 6 Se, Cr shares edges with 2 Cr and 4 Sn. Through its 6 Se, Sn shares edges with 4 Cr and 2 Sn. That count leaves out Cs.", "The formation energy is relative to bcc Cs, antiferromagnetic bcc Cr, grey Sn and trigonal Se."], "on_the_method": {"known_error": "On compounds with a large volume per atom in our tests, it missed measured formation enthalpies by 0.06 eV per atom and volumes by 1.7% on average. Its competing phases and elements may have used any of our builds. Put on one zero, their energies agreed within 0.13 meV per atom in nine of ten, but about one magnetic run in fifty ended in another state."}}, "run_times": {"relaxation_and_ground_state": ["r²SCAN+rVV10 single point, 6 runs (7 atoms): from 13 s (96 k-points, spin-polarised, light settings) to 24 s (48 k-points, spin-polarised) on 4 vCPUs, summing to 97 s.", "r²SCAN+rVV10 single point, 10 runs (spin-polarised): from 8 s (14 atoms, 48 k-points, light settings) to 20 s (7 atoms, 168 k-points) on 16 vCPUs, summing to 2.5 min.", "r²SCAN+rVV10 relaxation, 2 runs (spin-polarised): 19 s (7 atoms, 96 k-points, 5 steps) and 56 s (14 atoms, 84 k-points, 4 steps) on 16 vCPUs (Intel Xeon).", "r²SCAN+rVV10 single point with band energies, 4 runs (14 atoms, spin-polarised): from 18 s (84 k-points, bands at 31 k-points) to 38 s (84 k-points, bands at 117 k-points) on 16 vCPUs, summing to 99 s.", "r²SCAN+rVV10+SOC single point with band energies (14 atoms, 36 k-points, bands at 13 k-points): 65 s on 16 vCPUs (Intel Xeon).", "Together these used 1.8 vCPU-hours."]}}